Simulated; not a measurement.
{"formula": "Ba(OH)Br", "space_group": "Pnma", "property": "point defect", "of": {"defect": "K on Ba's site"}, "method": {"name": "r²SCAN supercell at one k-point, searched from several starting structures in PBEsol, corrected for its size, and set against HSE06's band edges", "program": "VASP 6.6.1, with our DFT code for the band edges and the permittivity, and pydefect 0.10.1 for the correction", "known_error": "Twenty-four acceptors' levels were 0.26 eV from measured ones on average, and mostly too deep; formation energies were 0.5 eV off for Schottky and Frenkel pairs, nearly all in halides, and a like calculation of neutral oxygen vacancies was 0.8 eV off."}, "notes": ["Charges from +3 to −1 were calculated, in a supercell of 64 atoms whose images lie 11.6 Å apart. There, at one mean-value k-point, away from Γ, VASP relaxed 17 defect structures with PBEsol, and then, with r²SCAN, the best at each charge that the defect held. A relaxation stops, often at its first step in the second functional, once it is predicted to gain under 4 meV more in the first or 8 meV in the second, and that gain is counted. One that runs out of steps may have up to 50 meV left. The size correction (after Kumagai and Oba) uses a static permittivity of 7.3 to 12.3 by axis.", "This K has no valence electron left to give once the defect's charge is −1, so at +1 the further holes are on the host's atoms. Only the nearest neighbours are listed, so longer bonds may be left out.", "The remaining notes are on the crystal's structure and ground state.", "The gap in r²SCAN is typically 20 to 30% too narrow, by our tests."], "caution": "Some of these results are doubtful; see the notes after them.", "values": {"stable_charges": null, "transition_levels": null, "formation_energy_with_fermi_level_at_valence_band_top_eV": null, "formation_energy_with_fermi_level_in_mid_gap_eV": null}, "structure": {"cell": {"a": 7.606, "b": 4.391, "c": 10.523}, "sites": [["Ba", "4c", 0.1966, 0.25, 0.0919], ["O", "4c", 0.3612, 0.25, 0.4624], ["H", "4c", 0.2645, 0.25, 0.4032], ["Br", "4c", 0.4654, 0.25, 0.8227]], "relaxed_in": "r²SCAN", "starting_structure": "a calculated one from the Materials Project"}, "ground_state": {"method": "r²SCAN", "program": "our DFT code", "energy_above_hull_meV_per_atom": 0, "magnetic_order": "none"}, "notes_on_the_results": {"notes": ["The band edges are HSE06's, by our DFT code, 5.7 eV apart. Aligned by the mean electrostatic potential, HSE06's valence-band top lies 0.63 eV below r²SCAN's, and its conduction-band bottom 0.12 eV above r²SCAN's, whose gap is 5.00 eV with the supercell's settings. Unless it is said below, a deep level stays put while those edges move, so its depth changes by that edge's shift.", "The defect's levels aren't settled, since at a charge of +3 a run didn't finish or didn't settle.", "The study goes on without counting those runs of the defect, so none of the numbers below is settled. That leaves no calculated state at a charge of +3, though one there may be stable. It may lie far lower, so any formation energy below may be far too high, and any charge beyond those that were calculated is a guess. As the Fermi level rises through the gap, the defect's charge goes from +2 to +1, then −1. (+2/+1) lies 0.36 eV above the valence-band top and 5.39 eV below the conduction-band bottom. (+1/−1) lies 1.37 eV above the valence-band top and 4.38 eV below the conduction-band bottom. It takes more than one electron at once (negative U), and there the charge 0 lies 0.20 eV higher. A missing state could only deepen the acceptor level.", "At a charge of −1, it has 3 O at 2.69 to 2.78 Å, 3 H at 2.79 to 3.11 Å and 5 Br at 3.43 to 3.68 Å, where Ba had 3 O at 2.62 Å, 2 H at 2.98 Å and 5 Br at 3.50 Å. At a charge of +1, it has 4 H at 2.57 to 3.07 Å, 3 O at 2.78 to 3.12 Å and 4 Br at 3.19 to 3.40 Å, where Ba had 3 O at 2.62 Å, 2 H at 2.98 Å and 5 Br at 3.50 Å (of which 1 O is now 3.29 Å away and 1 Br is now 3.72 Å away), and lies 0.9 Å off the site, and one H atom has moved 3.2 Å off its site, and two O have formed a bond of 1.49 Å. At a charge of +2, with one unpaired electron and 79% of the atoms' spin on two O, it has 4 H at 2.68 to 3.23 Å, 3 O at 2.96 to 3.22 Å and 5 Br at 3.15 to 3.64 Å, where Ba had 3 O at 2.62 Å, 3 H at 2.98 to 3.29 Å and 5 Br at 3.50 Å (of which 1 O is now 3.38 Å away), and lies 0.9 Å off the site, and one H atom has moved 3.6 Å off its site, and two O have formed a bond of 1.36 Å.", "Formation energy, not settled: 0.26 eV with the Fermi level in mid-gap (0.03 eV at the valence-band top and −2.61 eV at the conduction-band bottom), under the conditions of growth that favour the defect most, with chemical potentials, counted from the elements at 0 K, of −2.65 eV for K and −5.37 eV for Ba, in equilibrium with O₂ gas at 1000 K and 1 bar, solid Ba(OH)Br·2H₂O from the Materials Project and solid KBr from the Materials Project. Where the energy is below zero, the defect would form until it had moved the Fermi level.", "At a charge of 0 the defect can capture an electron from the conduction-band bottom, which frees 4.57 eV. Its luminescence isn't settled, since its levels aren't, so these numbers are only for information. The atoms then rearrange, by 9.4 amu^½ Å in mass-weighted distance, and give 2.35 eV to phonons, so the emission peaks at 2.22 eV. Of that relaxation, 0.36 eV is the correction for the cell's size, mostly for the ions' polarisation beyond it. The motion and its forces are only those within the cell. An atom moves by 1.5 Å or more, so that distance is too long if a like site lies nearer. By the forces that set off that motion, the phonons' mean energy is 47 meV, and so the Huang–Rhys factor is 50. That makes the band 0.78 eV wide at half its height in the cold, and 0.92 eV at 300 K. The two states' parabolas cross 0.52 eV up, which is the classical barrier to capture without light. Any error in HSE06's gap passes into these energies. This capture is at the level (0/−1), 1.18 eV above the valence-band top and 4.57 eV below the conduction-band bottom. That isn't among the levels above, since the state at a charge of 0 misses being stable by 0.20 eV where it comes nearest. In that state, with one unpaired electron and 96% of the atoms' spin on two O, it has 4 H at 2.74 to 2.89 Å, 3 O at 2.75 to 2.88 Å and 5 Br at 3.27 to 3.54 Å, where Ba had 3 O at 2.62 Å, 2 H at 2.98 Å and 5 Br at 3.50 Å, and lies 0.5 Å off the site, and 2 H atoms have moved 1.2 to 1.5 Å off their sites.", "At a charge of +3 at least one starting structure didn't settle, or rearranged the whole cell, and is left out."]}, "run_times": {"this_property": ["Our DFT code, r²SCAN single point (16 atoms, 36 k-points): 8 s on 4 vCPUs (AMD EPYC).", "Our DFT code, HSE06 single point (16 atoms, 20 k-points): 41 s on 16 vCPUs (AMD EPYC).", "Our DFT code, r²SCAN single point with band energies (16 atoms, 72 k-points, bands at 4 k-points): 14 s on 4 vCPUs (AMD EPYC).", "Our DFT code, r²SCAN DFPT Γ-point phonons, permittivity and Born charges with their ground state (16 atoms, 36 k-points, further k-points of its own for the field's response): 35 s on 16 vCPUs (AMD EPYC).", "pydefect, finite-size charge corrections, 20 runs: 1 to 2 s each on 4 vCPUs, summing to 39 s.", "Its runs, timed or not, include those on the perfect crystal, and any on an element, but not those behind its hull of competing phases."]}}